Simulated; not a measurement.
{"formula": "NiNb3S6", "space_group": "P6_322", "property": "magnetocrystalline anisotropy and orbital moments", "method": {"name": "r²SCAN with spin–orbit coupling, in the projected form, by second variation, summed by tetrahedra, without the spins' canting", "program": "dft", "known_error": "On 20 ferromagnetic metals in our tests, given their measured structures and orders, it had the measured easy direction for 16 and the anisotropy constant within a factor of two for 10, but another order can reverse its sign. r²SCAN has no unique form for spins that can tilt. On 60 random magnets with small cells, in the DFT code but with smearing, older PAW data and coarser k-meshes, the spin–orbit part in its multicollinear form, which we trust less, differed from the projected form's by a median of 21%, and had the other sign for 6."}, "notes": ["The anisotropy is for 0 K, and includes the dipolar energy. We haven't tested the orbital moments against measurements.", "The remaining notes are on the crystal's structure and ground state.", "Without a U, r²SCAN can turn an insulating sulfide or selenide with moments into a metal, as r²SCAN did GaV₄S₈ in our tests, though most such metals had no gap in HSE06 either.", "r²SCAN can give a metal moments that are too large, or that the real one lacks, and can choose the wrong order."], "structure": {"cell": {"a": 5.801, "c": 11.974}, "sites": [["Ni", "2c", "1/3", "2/3", 0.25], ["Nb", "2a", 0, 0, 0], ["Nb", "4f", "1/3", "2/3", 0.5032], ["S", "12i", -0.0022, 0.3321, 0.6301]], "relaxed_in": "r²SCAN", "starting_structure": "a measured one from the Crystallography Open Database"}, "values": {"anisotropy_constant_MJ_per_m3": 0.095, "anisotropy_energy_meV_per_magnetic_atom": 0.1, "easy_axis": "c", "hard_axis": "a", "direction_is_clear_of_the_k_point_error": true, "orbital_moments_μB": {"spins along c": {"Ni": 0.075}, "spins along [120]": {"Ni": 0.07}}}, "ground_state": {"method": "r²SCAN", "program": "dft", "energy_above_hull_meV_per_atom": 0, "magnetic_order": "antiferromagnetic"}, "notes_on_the_results": {"notes": ["In the calculated order, spins are opposed in 2/3 of the Ni–Ni pairs at 5.80 Å and in 1/3 at 6.86 Å. The real crystal's pattern can be another.", "Spin–orbit coupling is added to the collinear state by second variation. In r²SCAN the spin moments within atomic spheres are Ni ±1.24, S ±0.04 μB.", "The easiest direction is c. Spins along [120] cost 0.104 meV per magnetic atom more, and along a, the hardest, 0.125. The barrier between the first two is K = 0.095 MJ/m³, to within about 0.023 from the k-points and how they are summed. The order has less symmetry than the crystal, and this is for the domain whose spins are reversed by the shortest step along [110] and kept by that along a.", "In meV per magnetic atom, the energy along [120] less that along c is made of +0.082 from spin–orbit coupling in second variation with smearing, +0.018 from removing the smearing and +0.003 from the dipolar fields between the atoms (without a sample's shape). Half the change in each element's spin–orbit energy is Ni +0.040, Nb +0.035, S +0.006. That splits what two elements cause together equally between them, and would add up to the first part if second order were exact.", "Orbital moments are means over a site's atoms, projected on orthogonalised (Löwdin) atomic orbitals, in second variation, and positive where parallel to the atom's spin.", "The dipolar part is summed over the spin density of the run without spin–orbit coupling. It leaves out each atom's field on itself, taking an atom to be all the points that lie nearest to it. With touching spheres as the atoms, it would be +0.004 meV per magnetic atom, in place of +0.003.", "In its projected form, r²SCAN sees the spin density only along the direction that is being tested, so a tilt of the spins away from that direction has no exchange field. Symmetry lets the spins cant when they lie along some of these directions. The projected form leaves out the energy of that canting, which can exceed the whole anisotropy, and reverse its sign.", "The finest k-mesh has 576 points. The directions' energies are summed on it by tetrahedra, which have no smearing but converge more slowly with the k-mesh. The density, the spin and orbital moments and the elements' shares have a Gaussian smearing of 0.1 eV. The PAW data and the cutoff, of 528 eV, are the defaults of the DFT code."]}, "run_times": {"this_property": ["r²SCAN single point (40 atoms, 72 k-points, spin-polarised): 2.7 min on 16 vCPUs (Intel Xeon).", "NumPy and SciPy, dipolar sum over the spin density: 21 s on 16 vCPUs (Intel Xeon).", "r²SCAN single point with force-theorem magnetic anisotropy, continued from the converged state (40 atoms, 72 k-points, 576-point k-mesh for the non-self-consistent bands, spin-polarised): 11 min on 16 vCPUs (Intel Xeon).", "Together these used 3.6 vCPU-hours."]}}